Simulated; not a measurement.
{"material": "amorphous SiO₂/largely crystalline HfO₂ with an oxide layer of 75% In and 25% Ta", "family": "dipole layers between amorphous silica and largely crystalline hafnia", "design": {"dopant": "Ta", "codopant": "In", "share": 75}, "added_cations_1e14_per_cm2": {"In": 5.44, "Ta": 1.81}, "method": "Learned potentials made this structure. NEP89 quenched the two films, and PET-MAD relaxed them, and then, with every mass set to 25 u, melted the middle of the stack at 5000 K, held it at 3200 K for 4.5 ps, cooled it to 1400 K in 9 ps and then to 100 K, and relaxed it. r²SCAN at 500 eV (PAW, Γ point, dipole correction) then relaxed it for up to 12 steps, towards 0.12 eV/Å. Atoms tagged 0 stayed where the potentials put them, and those tagged 2 moved as one body. The undoped stacks' and crystalline oxides' values were calculated beforehand in the DFT code, with the same PAW files. A threshold shift is the vacuum step of a blank, which is the same stack with a layer of HfO₂, less this stack's.", "check_against_measurements": "This method missed its check: for six elements, differences between mean shifts were 0.32 V off, where 0.25 was allowed and predicting no change gives 0.44. That supports a large change's direction, and not its size. The other quantities are unchecked. No measured shift was compared for In.", "limits": "There is no silicon channel, gate metal or fixed charge, and the layer was put at the interface by hand. The potentials have no explicit long-range electrostatics. PET-MAD's energies favour large dipoles more than r²SCAN's do, so it probably exaggerates differences between layers. The slab's free faces can set its gap. The melt's height is fixed by an assumed volume for each oxide, which the added thickness mostly repeats.", "note": "This is one small glass. Its step scatters from glass to glass by 0.6 to 1.2 V, depending on the layer, so only the mean of many is a prediction. A state's shares are as the DFT code divides it among the atoms, and another division would give other shares.", "zero_of_the_shifts": "The blank only adds HfO₂ to HfO₂, which should shift nothing, yet its vacuum step lies 0.26 ± 0.05 V from that of the stack with no layer, for an unknown cause. So the zero of these shifts is unsure by about that much, and those from the blank were mostly more negative than the measured ones. This layer's mean shift is negative from the blank and positive from the stack with no layer, so the calculation doesn't show which way it moves a threshold.", "threshold_shift_of_all_cells_V": {"mean": -0.159, "standard_error": 0.066, "cells": 127, "mean_from_the_stack_with_no_layer": 0.106}, "r2SCAN": {"vacuum_step_hafnia_less_silica_eV": -1.937, "slab_gap_eV": 2.755, "highest_filled_state_shares": {"O": 0.96, "Si": 0.03, "Hf": 0.0, "Ta": 0.0, "In": 0.01}, "lowest_empty_state_shares": {"O": 0.52, "Si": 0.0, "Hf": 0.09, "Ta": 0.02, "In": 0.37}, "threshold_shift_V": 0.412, "largest_force_left_eV_per_angstrom": 0.085, "dopants": {"In": {"effective_coordination_number": 4.82, "oxygen_bond_angstrom": 2.146, "share_of_its_oxygens_on_Si": 0.18, "share_of_its_oxygens_on_Hf": 0.79}, "Ta": {"effective_coordination_number": 4.69, "oxygen_bond_angstrom": 1.938, "share_of_its_oxygens_on_Si": 0.0, "share_of_its_oxygens_on_Hf": 0.56}}, "Si_O_Si_bridges": 45, "oxygens_on_one_Si": 6, "O_O_bonds": 0}, "structure_from_the_learned_potentials": {"cell_angstrom": [10.5, 10.5, 29.0], "elements": "O Si Si O O O Si O O O O Si O Si Si O Si Si O O O Si Si O O O O O O O O O Si O O O Si Si O O O Si O O O O Si O Si O Si O O O O Si O O Si Si O O Si Si O O Si O Si O O O Hf O O Hf O O Hf O O O Hf Hf Hf O O Hf O O Hf O O Hf O O O Hf O O O O O O Hf Hf O O O O O O O O O O O Hf Hf O O O O O O Hf Hf O O Hf O O Hf Hf Hf O O O O Hf O Hf Hf Hf O Ta O O O In In O In O Ta O O O In In O O In O O O", "tags": "1101111001111010111110111011011110010100000000110000011001111100100100001221221122211221221112221111111221112112122212211121221222112222211112211111111111111111111111", "positions_angstrom": [[1.909, 2.73, 9.283], [1.671, 7.99, 9.306], [0.545, 3.571, 8.76], [10.33, 3.77, 10.217], [9.148, 7.445, 12.072], [8.352, 2.954, 11.718], [4.634, 2.678, 12.567], [4.433, 6.752, 5.174], [5.133, 9.379, 5.669], [8.517, 9.213, 10.168], [4.837, 5.484, 9.402], [9.268, 7.809, 10.553], [0.137, 1.859, 12.306], [8.955, 9.348, 6.81], [5.2, 10.122, 12.069], [5.259, 4.156, 5.229], [10.432, 0.381, 12.987], [7.765, 9.661, 13.637], [1.106, 9.848, 12.48], [4.542, 1.9, 9.611], [5.386, 6.465, 14.959], [8.358, 6.497, 8.064], [2.442, 9.832, 11.555], [5.75, 3.621, 11.941], [3.301, 2.94, 11.678], [4.256, 7.725, 7.611], [8.71, 6.597, 9.617], [8.007, 8.215, 14.469], [6.817, 6.023, 7.987], [5.191, 1.173, 12.518], [9.012, 10.14, 12.704], [7.458, 5.093, 12.904], [5.628, 0.689, 9.346], [9.848, 2.943, 7.786], [9.446, 10.3, 8.024], [3.741, 9.546, 12.495], [4.066, 5.213, 5.607], [3.036, 2.128, 10.268], [5.896, 3.523, 7.64], [5.955, 1.586, 5.714], [10.474, 4.151, 5.497], [6.244, 3.152, 6.094], [1.408, 8.662, 7.847], [2.59, 8.597, 5.606], [10.284, 9.016, 5.884], [8.441, 7.936, 7.384], [7.227, 4.096, 11.578], [9.668, 1.208, 10.12], [6.064, 0.06, 6.328], [7.864, 3.404, 5.907], [1.165, 8.214, 6.314], [2.559, 4.74, 5.16], [1.379, 4.453, 7.663], [7.245, 0.947, 9.414], [2.478, 0.72, 10.769], [1.242, 4.994, 6.111], [0.971, 6.608, 6.143], [2.446, 6.574, 9.111], [9.763, 2.493, 11.097], [8.682, 0.149, 9.432], [5.319, 10.044, 10.449], [7.106, 4.368, 9.969], [9.262, 3.897, 6.572], [3.867, 6.323, 8.4], [2.589, 8.776, 10.353], [5.434, 0.229, 7.828], [4.122, 8.143, 6.013], [0.296, 7.871, 10.074], [6.134, 4.733, 8.701], [9.126, 5.378, 7.213], [7.634, 10.082, 6.171], [3.843, 5.244, 7.206], [3.753, 9.897, 17.094], [5.578, 7.827, 22.024], [5.576, 0.05, 21.83], [0.738, 1.377, 16.173], [9.077, 7.827, 22.022], [7.329, 5.341, 23.785], [9.359, 7.446, 19.075], [3.193, 8.081, 16.517], [9.08, 0.05, 21.831], [0.327, 2.9, 23.835], [9.077, 4.048, 23.412], [8.926, 0.775, 19.29], [3.752, 2.638, 16.061], [3.826, 5.341, 23.785], [9.075, 2.576, 22.022], [5.625, 5.818, 19.468], [3.826, 8.149, 23.837], [7.327, 2.899, 23.84], [6.805, 7.477, 15.946], [0.208, 1.278, 20.258], [7.966, 7.8, 17.551], [9.079, 9.297, 23.414], [0.328, 8.149, 23.836], [0.328, 0.092, 23.787], [0.358, 6.351, 20.192], [2.292, 5.294, 19.578], [4.371, 0.752, 15.664], [8.523, 9.277, 19.604], [10.186, 0.862, 17.705], [2.366, 10.215, 18.76], [4.772, 9.378, 18.973], [0.326, 5.342, 23.785], [2.078, 4.047, 23.412], [3.85, 6.136, 16.367], [7.198, 1.609, 20.207], [7.412, 0.291, 17.938], [7.327, 0.09, 23.787], [1.871, 2.991, 15.182], [2.336, 2.065, 17.459], [9.079, 5.301, 21.827], [5.073, 1.894, 17.744], [2.078, 0.05, 21.83], [5.578, 5.301, 21.829], [5.578, 2.576, 22.024], [7.194, 6.927, 20.111], [5.578, 4.048, 23.412], [7.327, 6.712, 22.311], [2.357, 5.649, 17.671], [5.472, 6.724, 17.716], [2.59, 5.603, 14.876], [2.078, 2.576, 22.022], [7.51, 0.342, 14.659], [3.827, 2.9, 23.838], [3.827, 1.461, 22.313], [5.515, 2.605, 19.502], [7.328, 8.149, 23.839], [2.076, 5.301, 21.829], [2.078, 9.297, 23.413], [1.855, 10.19, 16.142], [4.099, 4.313, 19.645], [0.326, 6.711, 22.311], [5.578, 9.298, 23.414], [0.326, 1.461, 22.312], [2.077, 7.828, 22.02], [3.827, 0.091, 23.788], [3.778, 1.645, 20.218], [0.295, 8.162, 18.09], [1.956, 1.664, 19.366], [0.026, 4.752, 13.469], [7.326, 1.462, 22.313], [3.827, 6.712, 22.311], [6.723, 9.04, 18.581], [6.619, 4.217, 18.887], [0.933, 4.762, 15.023], [3.68, 6.906, 20.162], [10.106, 3.751, 16.244], [7.245, 3.034, 16.058], [9.056, 6.336, 13.718], [1.077, 8.225, 16.252], [5.818, 9.173, 16.614], [6.216, 4.511, 14.684], [4.718, 4.298, 16.435], [8.468, 4.089, 17.122], [9.073, 5.499, 18.358], [8.877, 2.912, 18.605], [0.118, 6.627, 15.327], [6.492, 0.991, 16.223], [9.684, 4.273, 20.01], [7.853, 5.578, 15.775], [1.144, 3.649, 19.582], [3.121, 8.993, 20.176], [4.612, 3.145, 14.133], [6.434, 9.349, 12.739], [10.454, 0.649, 14.561]]}, "structure_after_r2SCAN": {"cell_angstrom": [10.5, 10.5, 29.0], "elements": "O Si Si O O O Si O O O O Si O Si Si O Si Si O O O Si Si O O O O O O O O O Si O O O Si Si O O O Si O O O O Si O Si O Si O O O O Si O O Si Si O O Si Si O O Si O Si O O O Hf O O Hf O O Hf O O O Hf Hf Hf O O Hf O O Hf O O Hf O O O Hf O O O O O O Hf Hf O O O O O O O O O O O Hf Hf O O O O O O Hf Hf O O Hf O O Hf Hf Hf O O O O Hf O Hf Hf Hf O Ta O O O In In O In O Ta O O O In In O O In O O O", "tags": "1101111001111010111110111011011110010100000000110000011001111100100100001221221122211221221112221111111221112112122212211121221222112222211112211111111111111111111111", "positions_angstrom": [[1.879, 2.697, 9.264], [1.668, 7.999, 9.307], [0.545, 3.571, 8.76], [10.341, 3.828, 10.206], [9.102, 7.575, 12.058], [8.388, 3.024, 11.744], [4.614, 2.784, 12.503], [4.433, 6.752, 5.174], [5.133, 9.379, 5.669], [8.488, 9.266, 10.145], [4.839, 5.482, 9.404], [9.245, 7.867, 10.524], [0.198, 1.941, 12.263], [8.955, 9.348, 6.81], [5.166, 10.209, 12.073], [5.259, 4.156, 5.229], [10.454, 0.472, 12.94], [7.772, 9.893, 13.58], [1.108, 9.904, 12.471], [4.539, 1.944, 9.574], [5.404, 6.756, 14.825], [8.358, 6.497, 8.064], [2.45, 9.855, 11.551], [5.777, 3.622, 11.827], [3.286, 3.034, 11.609], [4.256, 7.725, 7.611], [8.703, 6.627, 9.621], [8.055, 8.5, 14.458], [6.817, 6.023, 7.987], [5.091, 1.252, 12.544], [9.013, 10.305, 12.614], [7.424, 5.201, 12.821], [5.63, 0.735, 9.328], [9.848, 2.943, 7.786], [9.446, 10.3, 8.024], [3.739, 9.562, 12.504], [4.066, 5.213, 5.607], [3.037, 2.156, 10.239], [5.896, 3.523, 7.64], [5.955, 1.586, 5.714], [10.474, 4.151, 5.497], [6.244, 3.152, 6.094], [1.408, 8.662, 7.847], [2.59, 8.597, 5.606], [10.284, 9.016, 5.884], [8.441, 7.936, 7.384], [7.249, 4.144, 11.534], [9.66, 1.262, 10.108], [6.064, 0.06, 6.328], [7.864, 3.404, 5.907], [1.165, 8.214, 6.314], [2.559, 4.74, 5.16], [1.379, 4.453, 7.663], [7.244, 1.005, 9.386], [2.525, 0.748, 10.781], [1.242, 4.994, 6.111], [0.971, 6.608, 6.143], [2.446, 6.582, 9.118], [9.775, 2.552, 11.079], [8.676, 0.199, 9.413], [5.316, 10.122, 10.46], [7.159, 4.372, 9.923], [9.262, 3.897, 6.572], [3.867, 6.323, 8.4], [2.581, 8.793, 10.357], [5.434, 0.229, 7.828], [4.122, 8.143, 6.013], [0.282, 7.911, 10.065], [6.134, 4.733, 8.701], [9.126, 5.378, 7.213], [7.634, 10.082, 6.171], [3.843, 5.244, 7.206], [3.774, 10.186, 16.971], [5.64, 8.174, 21.898], [5.638, 0.398, 21.704], [0.748, 1.665, 16.03], [9.139, 8.174, 21.896], [7.391, 5.688, 23.659], [9.392, 7.79, 18.932], [3.183, 8.372, 16.388], [9.142, 0.397, 21.705], [0.388, 3.247, 23.709], [9.139, 4.395, 23.286], [8.979, 1.131, 19.162], [3.755, 2.929, 15.951], [3.888, 5.689, 23.659], [9.137, 2.924, 21.896], [5.683, 6.149, 19.321], [3.888, 8.497, 23.711], [7.389, 3.246, 23.714], [6.784, 7.768, 15.865], [0.263, 1.603, 20.134], [7.95, 8.115, 17.467], [9.14, 9.644, 23.288], [0.39, 8.496, 23.711], [0.39, 0.439, 23.662], [0.428, 6.709, 20.052], [2.359, 5.63, 19.446], [4.387, 1.046, 15.565], [8.565, 9.625, 19.474], [10.214, 1.194, 17.577], [2.396, 10.528, 18.639], [4.809, 9.7, 18.85], [0.388, 5.689, 23.659], [2.14, 4.394, 23.286], [3.832, 6.438, 16.192], [7.24, 1.956, 20.082], [7.46, 0.656, 17.794], [7.389, 0.437, 23.661], [1.861, 3.261, 15.067], [2.346, 2.356, 17.337], [9.141, 5.648, 21.702], [5.109, 2.239, 17.616], [2.14, 0.397, 21.704], [5.64, 5.648, 21.703], [5.64, 2.923, 21.899], [7.249, 7.233, 19.999], [5.64, 4.395, 23.286], [7.389, 7.059, 22.186], [2.378, 5.907, 17.526], [5.468, 7.012, 17.565], [2.615, 5.872, 14.702], [2.14, 2.923, 21.896], [7.516, 0.644, 14.519], [3.889, 3.247, 23.712], [3.889, 1.808, 22.187], [5.558, 2.941, 19.36], [7.39, 8.496, 23.713], [2.138, 5.648, 21.703], [2.139, 9.644, 23.287], [1.906, 10.51, 16.025], [4.168, 4.654, 19.525], [0.388, 7.058, 22.185], [5.64, 9.645, 23.288], [0.388, 1.808, 22.186], [2.139, 8.175, 21.895], [3.889, 0.438, 23.662], [3.829, 1.992, 20.088], [0.287, 8.506, 17.9], [2.005, 1.973, 19.237], [0.002, 4.965, 13.402], [7.388, 1.809, 22.188], [3.889, 7.059, 22.185], [6.771, 9.427, 18.456], [6.666, 4.553, 18.691], [0.947, 5.051, 14.923], [3.735, 7.237, 20.034], [10.108, 4.061, 16.157], [7.274, 3.343, 15.939], [8.996, 6.506, 13.71], [1.062, 8.578, 16.054], [5.836, 9.489, 16.504], [6.188, 4.772, 14.571], [4.717, 4.602, 16.287], [8.464, 4.392, 17.035], [9.11, 5.842, 18.217], [8.932, 3.244, 18.52], [0.154, 6.904, 15.216], [6.503, 1.312, 16.079], [9.77, 4.645, 19.866], [7.868, 5.879, 15.655], [1.223, 3.981, 19.464], [3.171, 9.324, 20.057], [4.601, 3.366, 14.03], [6.429, 9.491, 12.748], [10.452, 0.72, 14.522]]}, "run_times": ["melt and quench of 2 cells with the learned potential PET-MAD, 64 runs (166 atoms): 2,047 to 6,101 s each on 4 vCPUs (AMD EPYC, Intel Xeon).", "r²SCAN relaxation, 128 runs (166 atoms): 127 to 1,337 s each on 16 vCPUs (AMD EPYC, Intel Xeon).", "HSE06 single point, 4 runs (166 atoms): 655 to 1,292 s each on 16 vCPUs (AMD EPYC, Intel Xeon)."]}